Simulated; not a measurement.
{"formula": "Sr2CaMoO6", "space_group": "C2/m", "property": "spin–orbit splittings at the band edges", "method": {"name": "r²SCAN with spin–orbit coupling", "program": "dft", "known_error": "In our tests on 11 semiconductors with no atom heavier than tellurium, r²SCAN's split-off energies were typically 5% under the measured ones (in Carrier and Wei, arXiv:cond-mat/0403409), while its gaps are usually too narrow, and its spin splittings have had only one test against measurement (Sakano et al., arXiv:1205.3005)."}, "notes": ["The bands, and so the gap, were made self-consistent with spin–orbit coupling, with no atom moved.", "The crystal has an inversion, which with time reversal keeps every level twofold, so no band's spins are split.", "Coordinates of k are in the reciprocal axes of the conventional cell.", "The remaining notes are on the crystal's structure and ground state.", "The gap in r²SCAN is typically 20 to 30% too narrow, by our tests."], "structure": {"cell": {"a": 9.947, "b": 5.778, "c": 5.852, "beta": 124.75}, "sites": [["Sr", "4i", 0.2472, 0, 0.734], ["Ca", "2a", 0, 0, 0], ["Mo", "2d", 0, 0.5, 0.5], ["O", "4i", 0.2755, 0, 0.1862], ["O", "8j", 0.0505, 0.2669, 0.3255]], "relaxed_in": "r²SCAN", "starting_structure": "a calculated one from the Alexandria database"}, "values": {"r²SCAN_gap_without_the_coupling_eV": 2.67, "r²SCAN_gap_with_the_coupling_eV": 2.67, "valence_top_at": "zone-boundary point k = (0, 0, 0.5)", "conduction_bottom_at": "zone-boundary point k = (1, 0, 0)", "valence_spin_splitting_meV": 0, "valence_spin_splitting_coefficient_α_eV_Å": 0, "conduction_spin_splitting_meV": 0, "conduction_spin_splitting_coefficient_α_eV_Å": 0}, "measured": ["Measured on Sr2CaMoO6 (P21/c): band gap 2.7 eV (powder, diffuse reflectance).", "Measured on Sr2CaMoO6 (P21/c): optical gap 2.7 eV (at room temperature, from the onset of optical absorption)."], "ground_state": {"method": "r²SCAN", "program": "dft", "energy_above_hull_meV_per_atom": 10, "magnetic_order": "none"}, "notes_on_the_results": {"notes": ["Without the coupling, neither edge is a threefold level that lies clear of the other bands, so no split-off energy is given.", "The remaining notes are on the crystal's structure and ground state.", "The crystal lies 10 meV per atom above another structure of this formula, a measured one (COD 1536764) in space group P2_1/c."]}, "run_times": {"this_property": ["r²SCAN+SOC single point with band energies (10 atoms, 4×4×4 k-mesh, with a search for the band edges over many further k-points): 10 s on 16 vCPUs (AMD EPYC)."]}}